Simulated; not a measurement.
{"step": "SiHBr* → SiH* + Br*", "face": "hexagonal MoSi₂(10-11)", "about": "Part of a network of reactions for the thermal atomic layer deposition of MoSi2 on itself. The slab was cut from the crystal at rev-vdW-DF2's lattice (a = 4.612, c = 6.600 Å), and is 6.8 Å thick, with its lowest 45% of atoms held and Si outermost. In rev-vdW-DF2 it had the lowest surface energy, by only 0.7%, of 24 endings of 6 low-index faces that aren't polar, each in its smallest cell, at chemical potentials midway between those of the film's equilibria with its two neighbouring solids. In rev-vdW-DF2's tests of this slab with Cl, CO and an adatom, a finer k-mesh than the energies' moved an energy of adsorption by up to 0.02 eV (1.5%), a wider cell (where the site was the same) by 0.02 eV (1.3%), and more held layers by 0.03 eV (2.0%), where the percentages are of those energies' mean size. The solid MoSi2 of a cycle's reactions is the usual form, against which this one's static energy is +0.028 eV an atom in rev-vdW-DF2. The film is taken to be this form of the crystal, though it may grow in another, or be amorphous.", "method": "Plane-wave PAW DFT in our DFT code. rev-vdW-DF2 made the structures and vibrations, from starts that learned potentials proposed, and r²SCAN+rVV10, optB88-vdW and RPBE are single points on those structures. optB88-vdW is close kin to rev-vdW-DF2, so their agreement shows little, and RPBE has no dispersion, so it binds large fragments too weakly. A star marks what is adsorbed. Each fragment is alone in its cell on a clean face, where a film that grows is crowded and rough. Energies are electronic, with no zero-point energy unless they say so. The slab is Mo18Si42, with its lowest 27 atoms held, in a cell of 1.07 nm² by 22.5 Å, with a dipole correction. Its k-mesh is 2×2 shifted for structures and 3×3 for energies, which are extrapolated from a Gaussian smearing of 0.2 eV. Each energy had a search for lower electronic states. rev-vdW-DF2's also tested for a magnet, and the other methods have spin only where it found one. Wavenumbers are with the slab held still, so by the reduced mass the stretch of a bond to one of its atoms is too low, by up to about half where that atom is much the lighter. Reactants and products are each at their lowest found, and apart, from runs that aren't among those timed here. Atoms count as bonded within 1.22 times the sum of their covalent radii plus 0.1 Å, and hollows of different stacking aren't told apart.", "search": "The learned potential PET-MAD began 18 scans and 40 guesses with the bonds half made, and refined the lowest, which it also tried at 24 other places. Another learned potential climbed from 32 copies of the lowest tops. DFT tried 3 of the lowest paths, and a lower one may exist. Moves between sites and conformers are taken to be faster than the step. One calculator jumped between all these structures, which is the likely cause of any warning on its trajectory's energy.", "known_errors": ["Against 15 barriers of small molecules on Ru, Rh, Ir and NiAl, derived from measurements (three are those of functionals that match molecular beams, one of them RPBE), the mean absolute error was 0.41 eV (46% of the mean size) in rev-vdW-DF2, 0.50 (55%) in r²SCAN+rVV10, 0.35 (39%) in optB88-vdW and 0.16 (18%) in RPBE. On average rev-vdW-DF2 put the 7 from the gas 0.56 eV (77%) too low, the 5 splittings on the surface 0.29 eV (31%) too low and the 3 recombinations 0.28 eV (22%) too high. In rev-vdW-DF2, 29 differences between them of over 0.2 eV (0.87 on average) were 58% off, and 86% had the right sign. So rev-vdW-DF2 missed our pass mark (0.2 eV and 25%, with differences under 50% off and 85% right in sign). RPBE met it. Trends between faces are barely tested. No measured case had a halogen, a precursor or a large ligand, or was on Mo or a silicide.", "A random 162 steps were searched again on PET-MAD alone, about three times as hard and from another seed. In rev-vdW-DF2 its top was over 0.1 eV lower (about 14% of a typical barrier) in 24, and that much higher in 11. Only 10 of the lower ones were converged saddles that lead to the products, and those were at most 0.5 eV lower.", "As a test of the program alone, VASP made r²SCAN+rVV10 single points on the same structures for 1099 steps of smaller fragments without spin. Its barriers differed from our DFT code's by a mean 0.004 eV (0.6% of their mean size), and by at most 0.03."], "outcome": "The top is a saddle that was converged on DFT's forces, with a negative curvature along its mode. DFT relaxations from its two sides gave the structures before and after it. Those could stop at 0.05 eV/Å, so either may be a shelf and no true minimum.", "top_above_the_reactants_eV": {"rev-vdW-DF2": 0.33, "r²SCAN+rVV10": 0.33, "optB88-vdW": 0.37, "RPBE": 0.4, "range": "0.07 eV, 20% of their mean size (0.04 eV without RPBE)"}, "reaction_energy_eV": {"rev-vdW-DF2": -0.58, "r²SCAN+rVV10": -0.7, "optB88-vdW": -0.47, "RPBE": -0.45, "range": "0.25 eV, 45% of their mean size (0.23 eV without RPBE)", "signs": "agree"}, "rates": {"about": "By transition-state theory, at kT/h over the highest in free energy of the top and the two sides, with no tunnelling, diffusion or count of equivalent paths. Where two fragments meet, a constant is per site, and is to be multiplied by both coverages. The adsorbate's atoms vibrate harmonically on a rigid slab, with imaginary modes and those under 50 cm⁻¹ raised to that, which understates the entropy of what is loosely bound.", "°C": [200, 300, 400], "forward": {"rev-vdW-DF2_zero_point_change_to_the_top_eV": -0.02, "rev-vdW-DF2_prefactor_over_the_top_at_300_°C_per_s": "3.0e+12", "log10_rate_constant_per_s": {"rev-vdW-DF2": [9.2, 9.8, 10.3], "r²SCAN+rVV10": [9.2, 9.8, 10.2], "optB88-vdW": [8.7, 9.4, 9.9], "RPBE": [8.5, 9.2, 9.7], "range": [0.7, 0.6, 0.6], "range_without_RPBE": [0.5, 0.4, 0.4]}}, "backward": {"rev-vdW-DF2_zero_point_change_to_the_top_eV": -0.01, "rev-vdW-DF2_prefactor_over_the_top_at_300_°C_per_s": "6.8e+12", "log10_rate_constant_per_s": {"rev-vdW-DF2": [3.2, 4.9, 6.1], "r²SCAN+rVV10": [1.9, 3.8, 5.2], "optB88-vdW": [3.9, 5.5, 6.6], "RPBE": [3.9, 5.5, 6.6], "range": [2.0, 1.7, 1.4], "range_without_RPBE": [2.0, 1.7, 1.4]}}}, "in_rev-vdW-DF2": {"apart": {"SiHBr*": "Si to 1 Mo and 1 Si", "Br*": "Br to 1 Mo and 1 Si", "SiH*": "Si to 2 Mo and 3 Si"}, "along_the_path": {"before": {"eV_against_the_top_on_the_structures_mesh": -0.34, "parting_Si1–Br3_Å": 2.28, "bonded": "Si to 1 Mo and 1 Si"}, "top": {"eV_against_the_top_on_the_structures_mesh": 0.0, "parting_Si1–Br3_Å": 3.01, "bonded": "Si to 1 Mo and 2 Si; Br to 1 Si"}, "after": {"eV_against_the_top_on_the_structures_mesh": -0.29, "parting_Si1–Br3_Å": 3.94, "bonded": "Si to 1 Mo and 3 Si; Br to 1 Si"}}, "at_the_top": {"bonds_to_the_slab_Å": {"Si1–Si(s)": [2.33, 2.77], "Si1–Mo(s)": [2.41], "Br3–Si(s)": [2.38]}, "own_bonds_Å": {"Si1–H2": 1.49}, "bader_charge_e": -0.38, "bader_charges_e": {"Si1": 0.82, "H2": -0.61, "Br3": -0.59}, "work_function_eV": {"clean": 5.07, "with_it": 4.91}, "d_band_centre_of_the_bonded_atoms_when_clean_eV": -0.1, "largest_move_of_a_slab_atom_Å": 0.67, "wavenumbers_cm-1": "84i 47 70 159 262 323 487 569 2130", "structure_Å": "Si1 0.00 0.00 0.95; H2 -0.44 -0.08 2.37; Br3 2.64 -1.13 1.83; Mo(s) -0.04 -0.99 -1.25; Si(s) -1.86 0.76 -0.95; Si(s) 1.22 1.83 0.18; Si(s) 2.33 -1.63 -0.48"}}, "notes_on_the_results": {"doubts": ["Br* moves an atom of the slab by 0.8 Å, so it doesn't simply lie on the face as that was cut."]}, "run_times": ["a search for a fragment's poses with the learned potential PET-MAD (63 atoms): 103 s on 16 vCPUs (Intel Xeon).", "a search for a step's saddles with the learned potential PET-MAD (63 atoms): 559 s on 16 vCPUs (AMD EPYC).", "rev-vdW-DF2 search for a saddle and its ends in our DFT code, with the learned potential PET-MAD choosing the steps (63 atoms): 373 s on 16 vCPUs (AMD EPYC).", "rev-vdW-DF2 relaxation of a slab in our DFT code (60 atoms): 35 s on 16 vCPUs (Intel Xeon).", "rev-vdW-DF2 single point on a slab in our DFT code, with a search for lower electronic states, 3 runs (60 to 63 atoms): 17 to 202 s each on 16 vCPUs (AMD EPYC).", "r²SCAN+rVV10 single point on a slab in our DFT code, with a search for lower electronic states, 2 runs (60 to 63 atoms): 55 to 61 s each on 16 vCPUs (AMD EPYC).", "optB88-vdW single point on a slab in our DFT code, with a search for lower electronic states, 2 runs (60 to 63 atoms): 34 to 101 s each on 16 vCPUs (Intel Xeon).", "RPBE single point on a slab in our DFT code, with a search for lower electronic states, 2 runs (60 to 63 atoms): 34 to 52 s each on 16 vCPUs (Intel Xeon).", "searches for saddles and their ends with a learned potential, and not DFT (63 atoms): 21 s on one shared H100.", "rev-vdW-DF2 force constants of an adsorbate by finite differences in our DFT code (63 atoms): 193 s on 16 vCPUs (Intel Xeon)."]}